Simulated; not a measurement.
{"formula": "SbCl2F5", "space_group": "P-1", "property": "orbital make-up of the electronic states", "method": {"name": "r²SCAN+rVV10, with Löwdin's projections of the states", "program": "our DFT code", "known_error": "In our tests on 61 crystals, our DFT code and VASP agreed within 0.05 eV on a centre and 1 point on a share nine times in ten, but another choice of orbitals often changes a share by 10 to 60% of itself, and typically moves a centre by 0.1 eV, or by 0.3 for an early metal's d and 0.7 for a metal's p."}, "notes": ["Our DFT code projects the states on free atoms' orbitals, made orthogonal by Löwdin's method, and our own script averages over energy, so counts and shares are approximate.", "A shell's centre is the mean energy of the middle 80% of its filled states, over all its element's atoms, and its marks are the means around their 10% and 90% points. Its count includes its share of the bonds, so a formally empty shell has one too.", "Energies are from the valence-band top, and states are counted down to −12 eV, or −17 for Sb 5s. A shell may have gaps between its marks, so its centre is a mean and needn't be a level. Weight in a distant band can pull a mark far out, and the centre too.", "The shares of the highest filled and the lowest empty state are means over any states that are degenerate with them. Those within 0.3 eV can differ, since a flatter band nearby can outweigh that state.", "The rest of the states lies in shells that aren't named, such as most elements' outer s, or in no orbital, as between the atoms.", "These states are calculated without spin–orbit coupling, which would split Sb 5p.", "The remaining notes are on the crystal's structure and ground state.", "The gap of a halide in r²SCAN+rVV10 is typically 25 to 35% too narrow, by our tests."], "caution": "Some of these results are doubtful; see the notes after them.", "structure": {"cell": {"a": 4.041, "b": 6.315, "c": 6.211, "alpha": 99.54, "beta": 89.97, "gamma": 85.64}, "sites": [["Sb", "1a", 0, 0, 0], ["Cl", "2i", 0.3997, 0.5339, 0.3619], ["F", "1d", 0.5, 0, 0], ["F", "2i", 0.0347, 0.7114, 0.0296], ["F", "2i", 0.0099, 0.9233, 0.6992]], "relaxed_in": "r²SCAN+rVV10", "starting_structure": "a calculated one from the Alexandria database"}, "values": {"filled_shells": {"Sb 5s": {"electrons_per_atom": 0.6, "centre_eV": -10.2, "lower_mark_eV": -11.3, "upper_mark_eV": -7.5}, "Sb 5p": {"electrons_per_atom": 0.8, "centre_eV": -6.89, "lower_mark_eV": -10.0, "upper_mark_eV": -4.6}, "Cl 3p": {"electrons_per_atom": 4.8, "centre_eV": -1.97, "lower_mark_eV": -4.9, "upper_mark_eV": 0.0}, "F 2p": {"electrons_per_atom": 5.6, "centre_eV": -4.88, "lower_mark_eV": -7.6, "upper_mark_eV": -3.6}}, "shares_within_0.3_eV_of_the_valence_band_top_percent": {"Cl 3p": 99, "F 2p": 1}, "shares_within_0.3_eV_of_the_conduction_band_bottom_percent": {"Sb 5s": 50, "F 2p": 37, "Cl 3p": 5, "Sb 5p": 1, "the rest": 7}, "shares_of_the_highest_filled_state_percent": {"Cl 3p": 99}, "shares_of_the_lowest_empty_state_percent": {"Sb 5s": 54, "F 2p": 39, "the rest": 7}}, "ground_state": {"method": "r²SCAN+rVV10", "program": "our DFT code", "energy_above_hull_meV_per_atom": 40, "magnetic_order": "none"}, "notes_on_the_results": {"notes": ["What a shell has below the lowest energy that is counted, as in the 2s bands of N, O and F, is left out, so its count can be short. That limit may run through a band here, so the marks and centres of Sb 5p may depend on it."]}, "run_times": {"this_property": ["Our DFT code, r²SCAN+rVV10 single point with density of states (8 atoms, 96 k-points, 1,134-point k-mesh for the density of states): 30 s on 16 vCPUs (Intel Xeon)."]}}